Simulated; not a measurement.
{"step": "H in the O vacancy + H on a nearby anion → the vacancy + H₂, in a cell of charge +2", "site": "a vacancy of O", "place": "1.8 Å into the amorphous La₂O₃ from interface 1, amorphous La₂O₃ under amorphous SiO₂", "stack": "amorphous La₂O₃ on amorphous SiO₂", "series": ["the reactions of one O vacancy (at O45, a vacancy of O) in a stack of amorphous La₂O₃ on amorphous SiO₂, by the reagent", "the step H in the O vacancy + H on a nearby anion → the vacancy + H₂, in a cell of charge +2, at the O vacancy of amorphous La₂O₃ in a stack of amorphous La₂O₃ on amorphous SiO₂, by its depth at interface 1, amorphous La₂O₃ under amorphous SiO₂"], "model": "The clean cell has 195 atoms and is 11.0 × 11.0 Å in the plane. It repeats 13 Å of amorphous La₂O₃ and 13 Å of amorphous SiO₂, with no vacuum. The periodic stack has 13 Å of amorphous La₂O₃ and 13 Å of amorphous SiO₂, with two abrupt interfaces and no hydrogen. Both glasses were melted and quenched together, with walls to keep their cations from mixing, on the learned potential NEP89, and then annealed on the learned potential PET-MAD, while a restraint kept the layers from polarising along the normal. This one was chosen from 8 that r²SCAN relaxed, by their energies, gaps, built-in fields and odd coordinations. r²SCAN aged it by keeping whichever of 280 local disturbances lowered it, and relaxed its atoms and its period at a fixed area. It is one model of many possible local structures.", "method": "Plane-wave PAW DFT in our DFT code, with waves that fade out about a cutoff of 510 eV and end at 561, the one k-point (¼, ¼, ¼) and 0.01 eV of Gaussian smearing. A model of springs sketched routes for this step, with its possible partners and the sides from which they meet. A learned potential followed those, and proposed 3 routes. The meta-GGA r²SCAN took a single point at each one's top, and relaxed the ends of each, with all atoms free in a fixed lattice. It ran a climbing-image nudged elastic band of five inner images on 2 of them, and the one with about the lowest top is given, with a preference for the named bonds and for low ends. The screened hybrid HSE06 then relaxed that route's ends and band again. The values in the double range-separated hybrid HISS are single points on HSE06's structures. A charge's periodic images are removed by this study's own solution of Komsa and Pasquarello's model for layered dielectrics. A band edge is the bulk's in the same functional, lined up by the potential in its layer. Every functional's start, top and end were solved with a search for lower electronic states. This is one step at one site of one model, and another mechanism can be lower. The energies have no vibrations, tunnelling or temperature.", "known_errors": "Against 10 measured activation energies of H₂'s reaction with dangling bonds and of the H's loss, with zero-point terms, HSE06 was 0.35 eV off on average (16% of their size). That missed our marks, but beat predicting no change between like cases. The others' mean misses were: HISS 0.36 eV (17%), r²SCAN 0.39 eV (18%). At the Si and Ge of a channel, its barriers counted from H₂ in the gas were on average 0.33 eV too low (21%), and its energies to free an H atom 0.48 eV too high (18%). Some of the measured barriers count from H₂ dissolved in the oxide, which could move that first error by 0.1 eV (6%) either way. Those are all in Si, SiGe, SiC or SiO₂, and no other material's, passivant's or step's energy was checked. In 162 cases drawn at random, a wider search from another seed found a top over 0.1 eV lower in r²SCAN for 11, by up to 1.05 eV (65% of its barrier). In 124 cases, VASP's r²SCAN barrier on the same structures differed by 0.01 eV on average (0.9%).", "notes": ["In HSE06 the program warned that an end may lie above its minimum, which would make the barrier from it too low.", "In HSE06 an atom over 5 Å away moves by over 0.4 Å between the ends, so the energies may include a change in the stack itself.", "The two paths differ in whether La8–O195, La10–O195, La34–H196 and La36–H197 change, so some of the functionals' spread may come from that."], "conventions": "The reaction energy is the end's less the start's. Each is this route's own local minimum, with the reactants or the products side by side, and their lowest form can lie well under it. Atoms keep their numbers in the clean stack, but for added ones and the site's own H, which follow those, and z runs across the layers. Each near atom is given in one periodic image, so a bond may cross the cell's edge. An IAO charge is an atom's charge in our DFT code's intrinsic atomic orbitals. This thin cell's gap is wider than the bulk's, so it can hold a carrier on atoms that it would leave in a thick layer.", "bonds_in_HSE06": {"broken": ["La8–O195", "La10–O195", "La17–O89", "La34–H196", "La35–O178", "O126–H197"], "formed": ["La8–O178", "La17–O142", "La24–O62", "La36–O126", "H196–H197"]}, "barrier_eV": {"HSE06": 0.66, "HISS": 0.74, "r²SCAN": 0.52}, "reverse_barrier_eV": {"HSE06": 0.1, "HISS": 0.14, "r²SCAN": 0.16}, "reaction_energy_eV": {"HSE06": 0.56, "HISS": 0.6, "r²SCAN": 0.36}, "agreement_of_the_functionals": {"spread_of_the_barrier": "0.22 eV, or 33% of HSE06's barrier", "all_give_the_reaction_energy_one_sign": true}, "paths": {"HSE06": {"distance_along_it_angstrom": [0.0, 1.14, 2.08, 3.21, 4.11, 5.3, 6.4], "uncorrected_energy_eV": [0.0, -0.01, 0.04, 0.29, 0.66, 0.57, 0.58], "lengths_angstrom": {"La8–O178": [3.48, 2.73, 2.63, 2.58, 2.57, 2.57, 2.57], "La8–O195": [2.97, 3.27, 3.32, 3.35, 3.35, 3.35, 3.36], "La10–O195": [2.84, 3.38, 3.37, 3.39, 3.4, 3.4, 3.4], "La17–O89": [2.52, 2.51, 3.39, 3.75, 3.83, 3.94, 3.98], "La17–O142": [3.55, 3.49, 2.63, 2.57, 2.59, 2.6, 2.62], "La24–O62": [3.45, 3.47, 3.41, 3.47, 3.43, 3.3, 3.06], "La24–H196": [2.6, 2.59, 2.51, 2.4, 2.48, 2.73, 2.79], "La31–H196": [3.71, 3.71, 3.68, 3.97, 4.08, 4.81, 4.92], "La34–H196": [2.67, 2.7, 2.84, 2.9, 2.82, 3.07, 3.29], "La35–O178": [2.81, 3.53, 3.64, 3.71, 3.72, 3.73, 3.75], "La36–O126": [3.96, 3.94, 3.82, 3.18, 2.72, 2.46, 2.41], "La36–H196": [2.42, 2.43, 2.44, 2.49, 2.61, 2.76, 2.56], "O126–H197": [0.98, 0.98, 0.99, 1.0, 1.41, 1.95, 2.63], "H196–H197": [1.63, 1.62, 1.54, 1.39, 0.87, 0.76, 0.75]}}, "r²SCAN": {"distance_along_it_angstrom": [0.0, 0.82, 1.69, 2.69, 3.38, 4.39, 5.3], "uncorrected_energy_eV": [0.0, 0.04, 0.14, 0.35, 0.54, 0.41, 0.39], "lengths_angstrom": {"La8–O178": [3.46, 2.93, 2.69, 2.62, 2.61, 2.61, 2.62], "La17–O89": [2.63, 2.83, 3.45, 3.81, 3.9, 3.98, 4.11], "La17–O142": [3.2, 2.88, 2.61, 2.57, 2.58, 2.59, 2.58], "La24–O62": [3.36, 3.39, 3.32, 3.38, 3.32, 3.14, 2.89], "La24–H196": [2.61, 2.58, 2.48, 2.39, 2.46, 2.72, 2.87], "La31–H196": [3.62, 3.6, 3.77, 4.0, 4.1, 4.71, 5.11], "La34–H196": [2.68, 2.74, 2.81, 2.86, 2.81, 2.97, 3.28], "La35–O178": [2.79, 3.29, 3.56, 3.65, 3.66, 3.68, 3.7], "La36–O126": [4.01, 3.97, 3.65, 2.98, 2.68, 2.51, 2.39], "La36–H196": [2.43, 2.45, 2.45, 2.49, 2.58, 2.75, 2.7], "La36–H197": [3.16, 3.13, 2.89, 2.56, 2.42, 2.48, 2.52], "O126–H197": [0.99, 0.99, 1.0, 1.03, 1.36, 1.9, 2.05], "H196–H197": [1.58, 1.55, 1.47, 1.29, 0.9, 0.76, 0.75]}}}, "hydrogen's_vibrations_in_r²SCAN": {"moving_atoms_with_all_others_held": ["H196", "H197"], "harmonic_modes_per_cm": {"start": [632, 757, 884, 1017, 1146, 3041], "top": ["455i", 594, 683, 1284, 1598, 2257], "end": [273, 396, 534, 658, 934, 4204]}, "zero_point_energy_to_add_eV": {"barrier": {"H": -0.066, "D": -0.047}, "reverse_barrier": {"H": -0.036, "D": -0.026}, "reaction_energy": {"H": -0.03, "D": -0.021}}}, "rates": {"about": "Estimates as (kT/h) exp(−barrier/kT), with any zero-point term above, and with no entropy or tunnelling. They are for atoms that already lie as at that end, so the supply of a reactant isn't in them. A barrier under 0.15 eV has none, nor has a path with no top between its ends, or an end that is held or that lies over a dip. The isotope ratio is from the harmonic partition functions of the modes above. An error of 0.1 eV is a factor of 18 at 125 °C, and of 6 at 400 °C.", "forward at 125 °C": {"log10_per_second": {"HSE06": 5.4, "HISS": 4.4, "r²SCAN": 7.2}, "spread_in_decades": 2.8, "rate_over_that_with_D_for_every_moving_H": 1.9}, "forward at 400 °C": {"log10_per_second": {"HSE06": 8.7, "HISS": 8.1, "r²SCAN": 9.7}, "spread_in_decades": 1.6, "rate_over_that_with_D_for_every_moving_H": 1.7}}, "electrons_in_HSE06": {"gap of amorphous La₂O₃, eV": 4.72, "start": {"iao_charges": {"H196": -0.35, "H197": 0.33, "La36": 1.21, "La24": 1.13, "La34": 1.16, "La31": 1.17, "O126": -0.76}, "localised orbitals over the valence edge of amorphous La₂O₃": [{"eV": -0.27, "spin": "both", "filling": 1.0, "largest_shares": {"H196": 0.21, "O142": 0.08, "O56": 0.07, "O195": 0.05}}]}, "top": {"iao_charges": {"H196": -0.14, "H197": 0.16, "La36": 1.25, "La24": 1.12, "La34": 1.18, "La31": 1.22, "O126": -0.79}, "localised orbitals over the valence edge of amorphous La₂O₃": [{"eV": -0.32, "spin": "both", "filling": 1.0, "largest_shares": {"O126": 0.21, "O70": 0.12, "O62": 0.09, "O73": 0.05}}]}, "end": {"iao_charges": {"H196": -0.04, "H197": 0.09, "La36": 1.23, "La24": 1.16, "La34": 1.18, "La31": 1.22, "O126": -0.77}, "localised orbitals over the valence edge of amorphous La₂O₃": [{"eV": -0.24, "spin": "both", "filling": 1.0, "largest_shares": {"O126": 0.27, "O70": 0.21, "O195": 0.05, "O190": 0.04}}]}}, "ends_in_HSE06": {"start": [{"atom": "H196", "bonds_angstrom": {"La36": 2.424, "La24": 2.599, "La34": 2.673}, "bond_angles_degrees": [104.7, 112.5, 142.7]}, {"atom": "H197", "bonds_angstrom": {"O126": 0.984, "La34": 2.528}, "bond_angles_degrees": [79.9]}, {"atom": "La36", "bonds_angstrom": {"O151": 2.318, "O70": 2.361, "O157": 2.401, "H196": 2.424, "O181": 2.635, "O60": 2.68, "O54": 2.727}}, {"atom": "La24", "bonds_angstrom": {"O142": 2.247, "O48": 2.286, "O131": 2.335, "H196": 2.599, "O187": 2.675, "O181": 2.737}}, {"atom": "La34", "bonds_angstrom": {"O190": 2.2, "O62": 2.432, "O63": 2.487, "H197": 2.528, "O89": 2.531, "H196": 2.673, "O64": 2.861}}, {"atom": "La31", "bonds_angstrom": {"O142": 2.302, "O85": 2.303, "O158": 2.43, "O79": 2.471, "O126": 2.587, "O70": 2.988}}, {"atom": "O126", "bonds_angstrom": {"H197": 0.984, "La1": 2.526, "La31": 2.587}, "bond_angles_degrees": [79.8, 89.3, 109.7]}], "end": [{"atom": "H196", "bonds_angstrom": {"H197": 0.751, "La36": 2.564, "La24": 2.788}, "bond_angles_degrees": [96.3, 107.5, 131.7]}, {"atom": "H197", "bonds_angstrom": {"H196": 0.751, "La34": 2.785}, "bond_angles_degrees": [126.2]}, {"atom": "La36", "bonds_angstrom": {"O151": 2.387, "O126": 2.413, "O157": 2.422, "O70": 2.521, "O54": 2.552, "H196": 2.564, "O181": 2.714, "O60": 2.896}}, {"atom": "La24", "bonds_angstrom": {"O131": 2.255, "O48": 2.277, "O142": 2.327, "O187": 2.594, "H196": 2.788, "O181": 2.825, "O62": 3.062}}, {"atom": "La34", "bonds_angstrom": {"O89": 2.296, "O190": 2.354, "O126": 2.398, "O63": 2.506, "O62": 2.623, "H197": 2.785, "O64": 2.939}}, {"atom": "La31", "bonds_angstrom": {"O85": 2.317, "O142": 2.345, "O79": 2.539, "O158": 2.543, "O70": 2.754, "O126": 2.835}}, {"atom": "O126", "bonds_angstrom": {"La34": 2.398, "La36": 2.413, "La1": 2.465, "La31": 2.835}, "bond_angles_degrees": [87.5, 96.7, 97.9, 110.6, 118.4, 136.3]}]}, "near_atoms_in_HSE06_angstrom": {"start": {"H197": [1.16, 0.36, -0.77], "H196": [0.02, -0.24, 0.22], "O126": [1.63, 1.04, -1.31], "La36": [1.44, -1.63, 1.61], "La34": [-0.43, 2.3, -0.48], "La24": [-1.76, -1.87, -0.75], "O142": [-0.08, -1.79, -2.25], "O63": [-1.44, 2.08, 1.78], "O62": [-2.68, 1.45, -0.82], "O181": [-1.04, -2.52, 1.81], "La31": [2.03, -1.04, -2.79], "O70": [3.08, -1.05, 0.01], "La1": [3.41, 1.18, 0.47], "O157": [2.76, 0.07, 2.65], "O89": [0.05, 3.32, -2.75], "O64": [1.89, 2.84, 1.11], "O187": [-3.31, -1.29, 1.35], "O54": [1.19, -3.93, 0.16], "Si106": [-2.39, -1.95, 2.52], "La15": [-3.68, 1.22, 1.32], "O172": [-1.98, -0.8, 3.63], "Si102": [-0.91, 2.58, 3.21], "O46": [-0.43, 1.27, 4.05], "O60": [0.59, -1.26, 4.12], "O48": [-1.75, -4.15, -0.63], "O190": [-0.36, 4.47, -0.11], "O151": [3.04, -3.29, 1.84], "O131": [-2.93, -2.43, -2.69], "La17": [0.23, -5.31, -1.93], "O158": [2.58, 0.63, -4.46], "La27": [-1.24, -2.24, -4.33], "Si94": [2.42, -4.55, 1.03], "O79": [1.07, -1.97, -4.87], "O85": [3.54, -2.7, -3.33], "La20": [2.17, 3.21, -4.06], "O145": [2.74, -2.76, 4.88], "La35": [1.13, -0.07, -6.29], "O178": [0.53, 2.58, -5.57], "O195": [-2.31, 2.56, -6.47], "La8": [-1.58, 5.34, -5.71], "La10": [0.09, 3.08, -7.9]}, "top, those over 0.1 Å from the start": {"H197": [0.0, 0.0, 0.0], "H196": [-0.7, -0.24, 0.46], "O126": [1.22, 0.51, -0.5], "La36": [1.41, -1.49, 1.33], "La34": [-0.4, 2.39, -0.51], "La24": [-2.07, -1.89, -0.79], "O142": [-0.09, -2.11, -2.03], "La31": [1.89, -0.97, -2.61], "O70": [3.29, -1.13, -0.13], "O89": [0.14, 2.6, -2.74], "O64": [2.07, 3.04, 1.03], "O54": [1.22, -3.76, 0.27], "O48": [-1.9, -4.1, -0.62], "O190": [-0.28, 4.67, -0.33], "O151": [3.0, -3.09, 1.95], "O131": [-3.0, -2.41, -2.8], "La17": [0.26, -4.67, -1.85], "O158": [2.39, 0.74, -4.42], "Si94": [2.45, -4.38, 1.16], "O79": [1.01, -1.99, -4.74], "O85": [3.43, -2.6, -3.19], "La20": [1.98, 3.33, -4.03], "La35": [1.11, -0.21, -6.28], "O178": [0.09, 3.28, -5.49], "O195": [-2.7, 2.27, -6.39], "La8": [-1.45, 5.31, -5.74], "La10": [0.22, 3.09, -7.94]}, "end, those over 0.1 Å from the start": {"H197": [-0.86, 0.4, 1.45], "H196": [-0.96, -0.34, 1.33], "O126": [1.14, 0.43, -0.27], "La36": [1.36, -1.42, 1.27], "La34": [-0.33, 2.31, -0.51], "La24": [-2.02, -1.76, -0.82], "O142": [-0.08, -2.08, -2.05], "O63": [-1.45, 2.24, 1.73], "O62": [-2.7, 1.23, -0.78], "La31": [1.92, -0.98, -2.6], "O70": [3.35, -1.08, -0.25], "O157": [2.74, 0.1, 2.55], "O89": [0.21, 2.44, -2.73], "O64": [2.07, 3.07, 1.01], "O54": [1.19, -3.75, 0.23], "O46": [-0.45, 1.3, 3.95], "O48": [-1.89, -4.02, -0.63], "O190": [-0.34, 4.66, -0.39], "O151": [3.0, -3.05, 1.88], "O131": [-2.98, -2.34, -2.77], "La17": [0.25, -4.67, -1.86], "O158": [2.44, 0.71, -4.44], "Si94": [2.43, -4.35, 1.12], "O79": [1.02, -2.01, -4.74], "O85": [3.42, -2.63, -3.2], "La20": [2.01, 3.3, -4.03], "La35": [1.13, -0.24, -6.29], "O178": [0.1, 3.27, -5.47], "O195": [-2.68, 2.24, -6.39], "La8": [-1.46, 5.3, -5.71], "La10": [0.23, 3.09, -7.94]}}, "other_routes_in_r²SCAN": ["Its top lies 0.10 eV over the given one's."], "run_times": ["r²SCAN relaxation in our DFT code (195 atoms): 94 s on 16 vCPUs (AMD EPYC).", "r²SCAN single point with a search for lower states in our DFT code, 4 runs (195 to 196 atoms): 114 to 483 s each on 16 vCPUs (AMD EPYC, Intel Xeon).", "sketches of the reaction's routes from a model of springs: 5 s on 2 vCPUs (Intel Xeon).", "searches for saddles and their ends with a learned potential, and not DFT (196 atoms): 16 s on one shared H100.", "r²SCAN single point in our DFT code, 3 runs (196 atoms): 37 to 86 s each on 16 vCPUs (AMD EPYC, Intel Xeon).", "r²SCAN relaxation of a reaction's end in our DFT code, 6 runs (196 atoms): 155 to 575 s each on 16 vCPUs (AMD EPYC, Intel Xeon).", "r²SCAN elastic band in our DFT code, 2 runs (196 atoms): 1,403 to 2,109 s each on 16 vCPUs (AMD EPYC 9755, Intel Xeon 6975P-C).", "HSE06 relaxation in our DFT code (195 atoms): 438 s on 16 vCPUs (AMD EPYC).", "HSE06 single point with a search for lower states in our DFT code (195 atoms): 28 s on one H200.", "HSE06 relaxation of a reaction's end in our DFT code, 2 runs (196 atoms): 792 to 1,862 s each on 16 vCPUs (AMD EPYC 9755, Intel Xeon).", "HSE06 elastic band in our DFT code (196 atoms): 4,389 s on 32 vCPUs (AMD EPYC 9755).", "HSE06 single point with a search for lower states in our DFT code, 3 runs (196 atoms): 31 s each on one H100.", "HISS single point with a search for lower states in our DFT code, 3 runs (196 atoms): 45 to 46 s each on one H100.", "HISS single point with a search for lower states in our DFT code (195 atoms): 43 s on one H200.", "r²SCAN displacements of hydrogen in our DFT code, 3 runs (196 atoms): 291 to 856 s each on 16 vCPUs (AMD EPYC, AMD EPYC 9755, Intel Xeon)."]}